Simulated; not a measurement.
{"formula": "Ni3PdTe8", "space_group": "C2/m", "property": "one free layer's structure and bands, and the energy to peel it off the crystal", "method": {"name": "r²SCAN+rVV10", "program": "dft", "known_error": "In our tests its exfoliation energies lay within the wide scatter of measurements for three crystals and 35% under the one measurement for a fourth, and of gapless layers only graphene has been compared, whose work function it put 0.3 eV too low."}, "notes": ["The layer's values leave out spin–orbit coupling.", "The shortest contact between the crystal's layers is Te–Te.", "The layer was relaxed with about 14 Å of vacuum between its images, keeping its symmetry, and wasn't tested for distortions or unstable vibrations. Its cell is converged to about 0.3% by its stress, with any steps made between relaxations in fixed cells.", "The space group and the ground state are the bulk crystal's, as are the sizes of the errors in the later notes, though their warnings about the method hold for the layer too."], "caution": "Some of these results are doubtful; see the notes after them.", "structure": {"free_layer": {"layer_group_in_its_standard_setting": "p-3m1", "cell": {"a": 7.596, "b": 7.596, "gamma": 120.0}, "columns": ["element", "x", "y", "height_Å"], "atoms": [["Ni", 0.0, 0.5, 0.0], ["Ni", 0.5, 0.0, 0.0], ["Ni", 0.5, 0.5, 0.0], ["Pd", 0.0, 0.0, 0.0], ["Te", 0.173, 0.3459, -1.385], ["Te", 0.173, 0.827, -1.385], ["Te", 0.6541, 0.827, -1.385], ["Te", 0.6667, 0.3333, -1.335], ["Te", 0.3333, 0.6667, 1.335], ["Te", 0.3459, 0.173, 1.385], ["Te", 0.827, 0.173, 1.385], ["Te", 0.827, 0.6541, 1.385]], "relaxed_in": "r²SCAN+rVV10"}, "bulk_crystal": {"cell": {"a": 13.18, "b": 7.632, "c": 7.312, "beta": 127.26}, "sites": [["Ni", "2a", 0, 0, 0], ["Ni", "4e", 0.25, 0.25, 0], ["Pd", "2b", 0, 0.5, 0], ["Te", "4i", 0.2445, 0, 0.2305], ["Te", "4i", 0.2473, 0, 0.763], ["Te", "8j", 0.0064, 0.2407, 0.7629]], "relaxed_in": "r²SCAN+rVV10", "starting_structure": "a calculated one from the Alexandria database"}}, "values": {"exfoliation_energy_meV_per_Å2": 30.6, "exfoliation_energy_meV_per_atom": 128, "exfoliation_energy_from_a_better_stacking_meV_per_Å2": 35.6, "layer_band_gap_eV": 0.0, "layer_states_at_fermi_level_per_eV_per_atom": 0.5, "layer_work_function_eV": 4.57, "layer_magnetic_order": "none", "layer_thickness_between_outermost_nuclei_Å": 2.77, "layer_strain_when_freed_percent": {"least": -0.5, "greatest": -0.2}, "layer_spacing_in_the_crystal_Å": 5.82, "shortest_contact_between_layers_Å": 3.71}, "ground_state": {"method": "r²SCAN+rVV10", "program": "dft", "energy_above_hull_meV_per_atom": 40, "magnetic_order": "none"}, "notes_on_the_results": {"notes": ["By an estimate from runs of rigid layers, the crystal would gain 4.9 meV/Å² by sliding its layers to another stacking.", "The remaining notes are on the crystal's structure and ground state.", "The crystal's structure is within 0.1 Å of space group R-3m."]}, "run_times": {"this_property": ["r²SCAN+rVV10 single point, 12 runs (12 atoms): from 20 s (64 k-points, cell with vacuum) to 97 s (768 k-points) on 16 vCPUs, summing to 11 min.", "r²SCAN+rVV10 single point (12 atoms, 64 k-points, cell with vacuum): 44 s on 4 vCPUs (Intel Xeon).", "r²SCAN+rVV10 relaxation in a fixed cell, 3 runs (12 atoms, 64 k-points, cell with vacuum): from 8 s (4 steps) to 17 s (5 steps) on 16 vCPUs, summing to 40 s.", "r²SCAN+rVV10 single point with band energies (12 atoms, 64 k-points, bands at 51 k-points, cell with vacuum): 21 s on 16 vCPUs (AMD EPYC).", "Together these used 3.2 vCPU-hours."]}}